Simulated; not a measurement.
{"formula": "Sr4Hf3SnO12", "space_group": "P-1", "property": "point defect", "of": {"defect": "Nb on Hf's site", "site": ["Hf", "1a", 0, 0, 0]}, "method": {"name": "r²SCAN supercell at one k-point, searched from several starting structures in PBEsol, corrected for its size, and set against HSE06's band edges", "program": "VASP 6.6.1, with our DFT code for the band edges and the permittivity, and pydefect 0.10.1 for the correction"}, "notes": ["Each charge's spin was chosen at a k-point that splits degenerate levels, and in PBEsol unless another came close there, so a higher one may be the true one. Only the nearest neighbours are listed, so longer bonds may be left out.", "The remaining notes are on the crystal's structure and ground state.", "The gap in r²SCAN is typically 20 to 30% too narrow, by our tests."], "caution": "Some of these results are doubtful; see the notes after them.", "structure": {"cell": {"a": 5.757, "b": 5.779, "c": 8.146, "alpha": 90.03, "beta": 90.02, "gamma": 90.03}, "sites": [["Sr", "2i", 0.0061, 0.5249, 0.2511], ["Sr", "2i", 0.4955, 0.0256, 0.2514], ["Hf", "1a", 0, 0, 0], ["Hf", "1b", 0, 0, 0.5], ["Hf", "1e", 0.5, 0.5, 0], ["Sn", "1h", 0.5, 0.5, 0.5], ["O", "2i", 0.0668, 0.0145, 0.7498], ["O", "2i", 0.215, 0.285, 0.035], ["O", "2i", 0.2227, 0.2787, 0.4638], ["O", "2i", 0.2792, 0.7775, 0.4647], ["O", "2i", 0.2851, 0.7848, 0.0346], ["O", "2i", 0.4323, 0.5134, 0.749]], "relaxed_in": "r²SCAN", "starting_structure": "a guess, made by putting other elements into another crystal's structure, and relaxing or resizing it with learned potentials"}, "values": {"stable_charges": null, "transition_levels": null}, "ground_state": {"method": "r²SCAN", "program": "our DFT code", "energy_above_hull_meV_per_atom": 0, "magnetic_order": "none"}, "notes_on_the_results": {"notes": ["Charges from +1 to −3 were calculated, in a supercell of 80 atoms whose images lie 11.5 Å apart. There, at one mean-value k-point, away from Γ, VASP relaxed 20 defect structures with PBEsol, and then, with r²SCAN, the best at each charge that the defect held. A relaxation stops, often at its first step in the second functional, once it is predicted to gain under 4 meV more in the first or 8 meV in the second, and that gain is counted. One that runs out of steps may have up to 50 meV left. The size correction (after Kumagai and Oba) uses a static permittivity of 23 to 28 by axis. Of three sites it is on the one that is lowest at a charge of +1, by 0.07 and 0.14 eV in PBEsol. Its other charges were started only there, and on another site its levels may differ.", "The band edges are HSE06's, by our DFT code, 5.9 eV apart. Aligned by the mean electrostatic potential, HSE06's valence-band top lies 0.75 eV below r²SCAN's, and its conduction-band bottom 0.25 eV above r²SCAN's, whose gap is 4.93 eV with the supercell's settings. These values leave out spin–orbit coupling, which hardly changes the ground state's gap. Unless it is said below, a deep level stays put while those edges move, so its depth changes by that edge's shift.", "The defect's levels aren't settled, since at a charge of −2 a run didn't finish or didn't settle.", "The study goes on without counting those runs of the defect, so none of the numbers below is settled. As the Fermi level rises through the gap, the defect's charge goes from +1 to 0, then −1, then −3. (+1/0) lies 4.37 eV above the valence-band top and 1.56 eV below the conduction-band bottom. (0/−1) lies 4.86 eV above the valence-band top and 1.07 eV below the conduction-band bottom. (−1/−3) lies 5.28 eV above the valence-band top and 0.65 eV below the conduction-band bottom. It takes more than one electron at once (negative U), and there the charge −2 lies 0.36 eV higher. A missing state could only deepen the donor level.", "At a charge of +1, it has 6 O at 2.01 Å, where Hf had 6 O at 2.08 Å. At a charge of 0, with one unpaired electron and 87% of the atoms' spin on one Nb, it has 6 O at 2.06 to 2.10 Å, where Hf had 6 O at 2.08 Å. At a charge of −1, with two unpaired electrons and 86% of the atoms' spin on one Nb, it has 6 O at 2.12 to 2.17 Å, where Hf had 6 O at 2.08 Å. At a charge of −3, with two unpaired electrons and 86% of the atoms' spin on one Nb, it has 6 O at 2.12 to 2.18 Å, where Hf had 6 O at 2.08 Å.", "Formation energy, not settled: 0.51 eV with the Fermi level in mid-gap (−2.45 eV at the valence-band top and −0.45 eV at the conduction-band bottom), under the conditions of growth that favour the defect most, with chemical potentials, counted from the elements at 0 K, of −3.63 eV for Nb and −5.73 eV for Hf, in equilibrium with elemental Sn, solid Sr₂HfSnO₆ from Alexandria and solid Sr₅Nb₄O₁₅ from the Materials Project. Where the energy is below zero, the defect would form until it had moved the Fermi level.", "At a charge of 0 the defect can capture a hole from the valence-band top, which frees 4.37 eV. Its luminescence isn't settled, since its levels aren't, so these numbers are only for information. The atoms then move, by 1.6 amu^½ Å in mass-weighted distance, and give 0.99 eV to phonons, so the emission peaks at 3.38 eV. Of that relaxation, 0.40 eV is the correction for the cell's size, mostly for the ions' polarisation beyond it. The motion and its forces are only those within the cell. By the forces that set off that motion, the phonons' mean energy is 84 meV, and so the Huang–Rhys factor is 12. That makes the band 0.68 eV wide at half its height in the cold, and 0.71 eV at 300 K. The two states' parabolas cross 2.9 eV up, which is the classical barrier to capture without light. Any error in HSE06's gap passes into these energies.", "At a charge of −2 at least one starting structure didn't settle, or rearranged the whole cell, and is left out. Where Nb has a partly filled d or f shell, its levels are less sure, since r²SCAN misplaces such a shell."], "on_the_method": {"known_error": "Twenty donors' levels were 0.15 eV from measured ones on average, but the seven deeper than 0.1 eV were 0.4 off and the worst 1.4; formation energies were 0.5 eV off for Schottky and Frenkel pairs, nearly all in halides, and a like calculation of neutral oxygen vacancies was 0.8 eV off."}}, "run_times": {"this_property": ["Our DFT code, r²SCAN single point (20 atoms, 36 k-points): 15 s on 4 vCPUs (Intel Xeon).", "Our DFT code, HSE06 single point with band energies (20 atoms, 24 k-points, bands at 2 k-points): 1.9 min on 16 vCPUs (AMD EPYC).", "Our DFT code, r²SCAN single point with band energies (20 atoms, 64 k-points, bands at 4 k-points): 11 s on 16 vCPUs (AMD EPYC).", "Our DFT code, r²SCAN DFPT Γ-point phonons, permittivity and Born charges with their ground state (20 atoms, 36 k-points, further k-points of its own for the field's response): 65 s on 16 vCPUs (AMD EPYC).", "pydefect, finite-size charge corrections, 23 runs: 1 to 3 s each on 4 vCPUs (AMD EPYC), summing to 55 s.", "Its runs, timed or not, include those on the perfect crystal, and any on an element, but not those behind its hull of competing phases."]}}